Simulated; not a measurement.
{"formula": "CaYAgSe3", "space_group": "P2_1/m", "property": "electric field gradients and quadrupole couplings", "method": {"name": "r²SCAN+rVV10", "program": "dft", "known_error": "In our tests on 74 crystals, 83 quadrupole couplings of various elements lay typically 10% from the measured ones, and within 25% four times in five, though small ones can be far off."}, "notes": ["The gradients are for atoms at rest. Vzz is the tensor's principal value of largest size. A coupling is the size of eQVzz/h, for the isotope's tabulated quadrupole moment Q (Stone, IAEA, INDC(NDS)-0833, 2021). A site's number counts its element's sites in the structure's order.", "The remaining notes are on the crystal's structure and ground state.", "r²SCAN+rVV10 puts Cu's and Ag's filled d levels too high, so such a compound's gap is typically 0.6 to 1.1 eV too narrow, and can close."], "caution": "Some of these results are doubtful; see the notes after them.", "values": {"sites": {"Ag": {"Vzz_1e21_V_per_m2": 4.23, "asymmetry": 0.12}, "Ca": {"Vzz_1e21_V_per_m2": -1.25, "asymmetry": 0.48, "Vzz_axis": "along b", "isotope": "43Ca", "quadrupole_coupling_size_MHz": 1.23, "highest_NQR_line_MHz": 0.257}, "Y": {"Vzz_1e21_V_per_m2": -1.52, "asymmetry": 0.8}, "Se1": {"Vzz_1e21_V_per_m2": 9.93, "asymmetry": 0.1}, "Se2": {"Vzz_1e21_V_per_m2": -3.6, "asymmetry": 0.2}, "Se3": {"Vzz_1e21_V_per_m2": 13.9, "asymmetry": 0.82}}}, "structure": {"cell": {"a": 8.115, "b": 4.059, "c": 9.175, "beta": 103.33}, "sites": [["Ag", "2e", 0.0929, 0.25, 0.0829], ["Ca", "2e", 0.1997, 0.25, 0.7479], ["Y", "2e", 0.6772, 0.25, 0.6696], ["Se", "2e", 0.0844, 0.25, 0.3666], ["Se", "2e", 0.5744, 0.25, 0.3464], ["Se", "2e", 0.7276, 0.25, 0.9904]], "relaxed_in": "r²SCAN+rVV10", "starting_structure": "a calculated one from the Alexandria database"}, "ground_state": {"method": "r²SCAN+rVV10", "program": "dft", "energy_above_hull_meV_per_atom": 36, "magnetic_order": "none"}, "notes_on_the_results": {"notes": ["Where the asymmetry is near 1, Vzz's sign and axis say little."]}, "run_times": {"this_property": ["r²SCAN+rVV10 single point with electric field gradients (12 atoms, 144 k-points): 16 s on 16 vCPUs (AMD EPYC)."]}}